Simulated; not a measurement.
{"formula": "Ti2CrCoRh2Al2", "space_group": "P-4m2", "property": "magnetic ground state among collinear orders", "method": {"name": "r²SCAN", "program": "dft", "known_error": "On metals of V to Ni other than oxides and halides in our tests, it told rightly whether a magnet has a net moment or is an antiferromagnet in 82 of 96, made strong magnets' net moments 14% too large on average, and gave moments to 13 of 22 that have no magnetic order. Its competing phases and elements may have used any of our builds. Put on one zero, their energies agreed within 0.13 meV per atom in nine of ten, but about one magnetic run in fifty ended in another state."}, "notes": ["The moments are spins alone, and a site's is that within a sphere whose radius is about 0.4 of its atom's shortest bond.", "A label such as Rh2 counts that element's sites, in the structure's order.", "r²SCAN puts the magnetic metals Cr, Fe and Co too low in energy beside many of their compounds, so one that has been made can seem unstable, most of all where that element is among its competing phases.", "In our tests r²SCAN made most magnetic metals' net moments too large, a few by over half. A weak moment can be several times too large, and even a large one may not be real."], "caution": "Some of these results are doubtful; see the notes after them.", "values": {"magnetic_order": "ferrimagnetic", "kind_of_order_is_decided_in_this_method": true, "net_moment_μB_per_formula_unit": 1.0, "magnetisation_T": 0.11, "site_moments_μB": {"Ti": -0.1, "Cr": 2.6, "Co": -1.51, "Rh2": -0.11}, "spin_polarisation_at_fermi_level_percent": -97, "whole_band_gap_of_the_insulating_spin_eV": 0.27, "list_of_orders": [{"order": "the ground state's order (spins opposed in none of the Cr–Cr pairs at 4.26 Å, none of the Co–Co pairs at 4.26 Å, all of the Co–Cr pairs at 4.27 Å and none of the Cr–Cr pairs at 6.07 Å)", "energy_meV_per_magnetic_atom": -122}, {"order": "spins opposed in none of the Cr–Cr pairs at 4.26 Å, all of the Co–Co pairs at 4.26 Å, half of the Co–Cr pairs at 4.27 Å and all of the Cr–Cr pairs at 6.07 Å", "energy_meV_per_magnetic_atom": -67}, {"order": "spins opposed in none of the Cr–Cr pairs at 4.26 Å, none of the Co–Co pairs at 4.26 Å, half of the Co–Cr pairs at 4.27 Å and all of the Cr–Cr pairs at 6.07 Å", "energy_meV_per_magnetic_atom": -62}, {"order": "spins opposed in all of the Cr–Cr pairs at 4.26 Å, none of the Co–Co pairs at 4.26 Å, half of the Co–Cr pairs at 4.27 Å and all of the Cr–Cr pairs at 6.07 Å", "energy_meV_per_magnetic_atom": -31}, {"order": "parallel spins", "energy_meV_per_magnetic_atom": 0}]}, "structure": {"cell": {"a": 4.255, "c": 6.069}, "sites": [["Ti", "2g", 0, 0.5, 0.2559], ["Cr", "1a", 0, 0, 0], ["Co", "1c", 0.5, 0.5, 0.5], ["Rh", "1b", 0.5, 0.5, 0], ["Rh", "1d", 0, 0, 0.5], ["Al", "2g", 0, 0.5, 0.7402]], "relaxed_in": "r²SCAN", "starting_structure": "a calculated one from the Open Quantum Materials Database"}, "ground_state": {"method": "r²SCAN", "program": "dft", "energy_above_hull_meV_per_atom": 10}, "notes_on_the_results": {"notes": ["By their coarse meshes of k-points, the list's energies can be several meV off.", "The polarisation is averaged over about 0.1 eV, and is negative since it favours the minority spin.", "Spins are parallel out to 4.25 Å, and opposed in all of the Co–Cr pairs at 4.27 Å and in none of the Co–Co pairs at 6.02 Å.", "This is the lowest state found from ten collinear starts. The list's distances and energies, per Cr or Co atom, are from rougher runs with fewer k-points, on the structure relaxed from parallel spins. With the two compared states relaxed and with the full k-points, this state lies 125 meV per Cr or Co atom below parallel spins. The list leaves out further states, from −52 up.", "It is a half-metal, with its gap in the majority spin."]}}